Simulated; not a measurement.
{"formula": "CaY3In2", "space_group": "Pmma", "property": "surface energy and work function", "of": {"face": "(0 0 1)", "terminations": ["YIn, with YIn at 1.56 Å and 2 Y at 3.12 Å beneath it as cut", "2 Ca, with YIn at 1.58 Å beneath it as cut"]}, "method": {"name": "r²SCAN on a slab", "program": "dft", "known_error": "In our r²SCAN tests on four faces of Fe and Ni, work functions were 0.25 to 1.0 eV too low, and Fe's mean surface energy matched measurement; other magnets' are untested."}, "notes": ["The slab was started in the crystal's magnetic order, and no other was tried at the face.", "The surface stress is rough: in our test on one face of a metal, it went from 0.8 to 1.9 N/m with the mesh and the thickness.", "The moments are sizes, for each element's outermost atoms, however deep those lie. Each is within a sphere whose radius is about 0.4 of its atom's shortest bond, so a change in that bond at the face changes the value by that alone.", "The cut breaks 16.3 Ca–In (3.56 to 3.59 Å), 16.3 Ca–Y (3.55 Å) and 5.4 Y–In (3.15 Å) bonds per nm², for the two new faces together.", "The slab's two sides differ, so its energy and stress are their means, and any pair of numbers is in the order of the terminations.", "The slab is bare and stoichiometric. A learned potential (PET-OMat) chose its cut and starting positions, from which r²SCAN relaxed it, with its middle held. A reconstruction may have been missed, and no other thickness was tried.", "The remaining notes are on the crystal's structure and ground state.", "r²SCAN can give a metal moments that are too large, or that the real one lacks, and can choose the wrong order."], "caution": "Some of these results are doubtful; see the notes after them.", "structure": {"cell": {"a": 6.824, "b": 5.386, "c": 9.388}, "sites": [["Ca", "2a", 0, 0, 0], ["Y", "2d", 0, 0.5, 0.5], ["Y", "2e", 0.25, 0, 0.3315], ["Y", "2f", 0.25, 0.5, 0.8324], ["In", "2e", 0.25, 0, 0.663], ["In", "2f", 0.25, 0.5, 0.1681]], "relaxed_in": "r²SCAN", "starting_structure": "a calculated one from the Alexandria database", "slab": {"atoms": 24, "thickness_A": 18.8, "surface_cell": {"a": 5.39, "b": 6.82, "gamma": 90.0}}}, "values": {"mean_surface_energy_J_per_m2": 1.05, "work_function_eV": [3.31, 2.86], "mean_tensile_surface_stress_averaged_over_directions_N_per_m": 0.8, "outer_atoms_move_out_from_slab_middle_A": [{"Y": -0.04, "In": -0.18}, {"Ca": 0.03}], "moment_within_spheres_of_topmost_atoms_μB": [{"Y": 0.0}, {"Y": 0.15}], "their_moment_within_spheres_in_the_crystal_μB": [{"Y": 0.06}, {"Y": 0.06}]}, "ground_state": {"method": "r²SCAN", "program": "dft", "energy_above_hull_meV_per_atom": 0, "magnetic_order": "antiferromagnetic"}, "notes_on_the_results": {"notes": ["Another cut of this face, which the learned potential puts about as low or lower, wasn't calculated to the end or failed a check."]}, "run_times": {"this_property": ["The learned potential PET-OMat, first guess at the structure, which DFT may not use (24 atoms): 7 s on 4 vCPUs (AMD EPYC).", "The learned potential PET-OMat, screening and relaxations of candidate slabs, 3 runs (at most 96 atoms): from 43 s (1 face) to 4.1 min (14 faces) on 16 vCPUs (Intel Xeon), summing to 5.9 min.", "r²SCAN relaxation in a fixed cell, 8 runs (spin-polarised, cell with vacuum): from 90 s (24 atoms, 42 k-points, 5 steps) to 38 min (96 atoms, 6 k-points, 13 steps) on 16 vCPUs, summing to 74 min.", "r²SCAN single point, 8 runs (spin-polarised): from 81 s (24 atoms, 330 k-points) to 28 min (96 atoms, 15 k-points, cell with vacuum) on 16 vCPUs, summing to 70 min.", "Together these used 40 vCPU-hours.", "These runs were for 5 cuts of its faces together."]}}